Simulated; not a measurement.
{"formula": "LaRu4P12", "space_group": "Im-3", "property": "relaxed structure and ground state", "method": {"name": "RPBE", "program": "dft", "in_general": "The crystal is relaxed with density functional theory in a plane-wave PAW code, using RPBE, a GGA functional, with spin. DFT starts from a learned potential's guess (PET-MAD or PET-OMat) where that lies near the starting structure, and from the starting structure too where the guess goes far. A few collinear magnetic orders are tried wherever a moment survives, and the relaxation keeps the starting symmetry unless such an order lowers it. All this is at 0 K, for perfectly ordered crystals, without zero-point energy, spin–orbit coupling, a Hubbard U or long-range dispersion forces."}, "values": {"volume_Å3_per_atom": 15.91, "density_g_per_cm3": 5.62, "formation_energy_eV_per_atom": -0.648, "band_gap_eV": 0.0, "magnetic_order": "none"}, "structure": {"cell": {"a": 8.149}, "sites": [["La", "2a", 0, 0, 0], ["Ru", "8c", 0.25, 0.25, 0.25], ["P", "24g", 0, 0.1442, 0.358]], "relaxed_in": "RPBE", "starting_structure": "a calculated one from the Materials Project", "before_relaxation": {"space_group": "Im-3", "cell": {"a": 8.08}, "sites": [["La", "2a", 0, 0, 0], ["Ru", "8c", 0.25, 0.25, 0.25], ["P", "24g", 0, 0.1437, 0.3586]]}}, "notes_on_the_results": {"notes": ["Relaxed LaRu₄P₁₂: space group Im-3, 17 atoms in the primitive cell, 15.91 Å³ per atom, 5.62 g/cm³", "Neighbours: La has 12 P at 3.14 Å and 8 Ru at 3.53 Å. Ru has 6 P at 2.38 Å and 2 La at 3.53 Å [RuP₆ octahedron, angles 82 to 98°]. P has 2 P at 2.31 and 2.35 Å, 2 Ru at 2.38 Å and 1 La at 3.14 Å.", "Formation energy: −0.648 eV per atom, from double hcp La (space group P6_3/mmc), hcp Ru (space group P6_3/mmc) and black P (space group Cmce; measured enthalpies usually start from red P or else from white P, which lies higher).", "Magnetism: no moments survive from a start with parallel spins.", "Band gap (RPBE): none, so it is a metal. The density of states at the Fermi level, averaged over about 0.1 eV, is 0.29 per eV per atom."]}, "run_times": {"this_calculation": ["RPBE single point, 4 runs (17 atoms): from 4 s (5×5×5 k-mesh, light settings) to 14 s (32 k-points, spin-polarised) on 4 vCPUs, summing to 36 s.", "RPBE relaxation (17 atoms, 6×6×6 k-mesh, 5 steps): 5 s on 16 vCPUs (AMD EPYC).", "RPBE single point with band energies (17 atoms, 6×6×6 k-mesh, bands at 57 k-points): 16 s on 4 vCPUs (Intel Xeon).", "Together these used 4.8 vCPU-minutes."]}}